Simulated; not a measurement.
{"film": "amorphous In–Ga–Zn oxide (In:Ga:Zn = 1:2:1)", "defect": "a doubly ionised oxygen vacancy", "series": "Oxygen vacancies in whole cells of amorphous In–Ga–Zn oxides, from film to film", "method": "Plane-wave PAW DFT in our DFT code, at the one k-point (¼, ¼, ¼) and at the film's own fixed lattice. r²SCAN found the structures, with the middle of a smooth cutoff at 330 eV in the searches and then at 540 eV. HSE06, DD-PBE0 and HISS are single points at those structures, at 510 eV. DD-PBE0 has 1/ε∞ = 0.287 of exact exchange, by the film's calculated ε∞, and HISS is a double range-separated hybrid. An even number of electrons was relaxed without spin, and then tested for a lower magnetic state in r²SCAN, but not in the hybrids. \"HSE06, relaxed\" has each structure converged again in HSE06. The search alone was at the k-point (½, ½, ½). A site is named by the metals about its O in the perfect film. A vacancy's site is the O's place that is left over when all O are matched to those by the least movement. The vacancy was relaxed at every O, and again with each near O halfway into it. Further starts came from a learned potential, which relaxed nine hard shakes at every O, and annealed the 16 lowest sites for 16 ps at up to 900 K. The neutral vacancy was relaxed at every O and about the lowest ionised forms, with metals drawn together, but had no anneal of its own, which may raise the level. A neutral form counts only if it keeps its electrons, though one that gives them to the conduction band may lie lower. A minimum or a hop wasn't kept if its atoms that move over 0.5 Å (16 or more, for a neutral form) form a chain across the cell, and so join their own images. A glass can relax for good when it's disturbed. So at low or limiting minima the defect was undone and the film relaxed, and any gain of over 0.05 eV was added back there, and at each minimum that is nearer to that film than to the first. That test can miss a gain, so a low site may still owe some of its depth to one. It can also find a gain that a form hadn't taken, which puts that form too high. A vacancy's O was put back in its own place and in other holes, 24 of them for the lowest sites. A minimum's chain across the cell was counted from the first film. But once the search had ended, up to two refused minima of charge +2 were tested further, if they lay over 0.05 eV under the lowest and had no chain as counted from a film that had relaxed for good. Each was kept if it stayed that low after more tests for a gain, and also after allowing for its change against plain vacancies in a cell four times as large. A gain that those tests found was also added back at any kept minimum that is nearer to its film than to every earlier one. The table's energies are r²SCAN single points at 540 eV on the search's structures. An O's lowest minimum may also be one that the search for hops came upon, and the low sites were searched hardest. The cell's lowest were relaxed again at 540 eV. A linear fit of ours, of the hybrids' energies to interatomic distances, then picked any further minima of charge +2 that a hybrid might put under the lowest, and up to three of those were converged too. One was passed over if it lay in another relaxed film, or if its own or a neighbour's undoing showed a gain in r²SCAN, or by that fit one of over half its depth in a hybrid. No value is the fit's. A formation energy has the Fermi level at the same method's conduction edge, with the atoms at rest, counts O from ½O₂ and H from ½H₂, and has Kumagai and Oba's correction for a charge's images, as the mean over the cell's converged structures at that charge. The level is the Fermi level at which the lowest forms that were found at the two charges tie, wherever they lie in the cell. It's counted from that edge, so one in the gap is negative. Lengths, charges and harmonic wavenumbers are r²SCAN's. In, Ga and Zn count as bonded to O within 2.65, 2.35 and 2.5 Å, and to H within 2.45, 2.2 and 2.25. A bond to O is broken or made if it passes that by 0.15 Å on both sides.", "film's_making": "The film is modelled by 8 cubic, periodic and stoichiometric cells of 171 atoms, with no surface and no hydrogen of their own. A learned potential cooled each from a melt, at 10 K/ps from 1,900 to 700 K, at no pressure. r²SCAN relaxed the cells to zero pressure, though a cube keeps a shear stress of about 1 GPa, and aged them: it put a vacancy (neutral, and +2) or a proton at each O, or a hydride beside each metal atom, relaxed, undid that and relaxed again, and kept any form that was over 0.04 eV lower with no O–O or metal–metal bond. A wider search can still find lower ones. A sputtered or ALD film isn't made so, and its structure may differ.", "known_errors": "In six cells of different compositions, r²SCAN's search for the ionised vacancy went on with more starts at every O, about 65% more hops and a longer anneal at 1,000 K, which lowered the lowest site in two, by 0.05 and 0.15 eV (2 and 10% of the long-range barrier). None of those cells was of lowered density. A minimum that is nearer to several relaxed films than to the first takes the greatest of their gains, which may be too much. At the search's own sites every method takes r²SCAN's gain, which the lowest has in about a third of the cells. Some of a site's depth in a hybrid may be a gain of the film's that r²SCAN lacks. The remaining tests were of defects at single sites in such films. Forms in five compositions were relaxed again in cells eight times as large, in r²SCAN at the lower cutoff and with no new search. Some bare vacancies then gave their electrons to the band, and fell by 0.4 to 1.5 eV (30% of r²SCAN's gap or more), so the small cell can hold forms that a film wouldn't. They were all three neutral ones whose filled level lay within 0.3 eV of the conduction edge, three of 13 from there to 0.7, and seven of nine at +1 within 0.6, but none of 13 deeper forms. With electrons kept at the defect, 39 levels moved by 0.05 eV (root mean square; 4% of that gap), and 81 formation energies by 0.06, but 20 others, in which more than five atoms move over 0.5 Å, by 0.18 (15%). At the same structures, 16 r²SCAN levels differed in VASP by 0.04 eV, and 40 formation energies by 0.07 (root mean squares; 3 and 5% of the gap). From each method's conduction edge, 29 levels lay on average 0.57 eV higher in r²SCAN than in the RPA with G₀W₀'s edge, and 0.40 higher in HSE06 (19 and 14% of G₀W₀'s gap). DD-PBE0's and HISS's differed from the RPA's by 2 and 5% of it (root mean squares), though their gaps are 17% wider.", "lab_check": "We found no measured thermodynamic level or formation energy of this defect in an amorphous film, so those and their trends with composition are unchecked. In crystalline ZnO, each method makes the vacancy deep, with no stable +1 charge, as is observed. Its filled level's depth there was 32% (1.0 eV) less than its absorption peak's energy in HSE06, which misses our bar of 0.8 eV, and 9 to 11% less in DD-PBE0 and HISS. With no bar set, 53 neutral vacancies' filled levels in amorphous InGaZnO₄ were compared with the mean optical depths of states in two sorts of transistor, which were put down to vacancies only by comparison with DFT. On average HSE06's were 17 and 31% too shallow, DD-PBE0's 36 and 13% too deep, and HISS's within 15%. HSE06's gap of amorphous InGaZnO₄ is 21% under measured ones, and DD-PBE0's and HISS's are 8 to 9% over.", "cell": {"name": "cell 8", "atoms": "In18 Ga36 Zn18 O99", "side_Å": 12.93, "film's_density_g/cm³": 5.66, "defects_per_cm³": "5e+20"}, "table_in_r²SCAN": {"columns": "the O that was taken out and its metals; after a plain relaxation, the O whose place is vacant, the furthest move of an atom in Å and the energy; and the energy of the lowest minimum that was found with the first O's place vacant. Energies are in eV, over the table's lowest.", "rows": ["72 InGaZn 136 3.0 1.04 2.25", "73 Ga2Zn2 73 0.8 2.69 1.92", "74 Ga2Zn 86 2.0 0.43 0.73", "75 In2GaZn 75 0.4 1.76 1.37", "76 In3Zn 76 1.6 1.10 0.94", "77 In2GaZn 77 1.8 1.62 1.62", "78 InGaZn 78 0.9 1.58 1.58", "79 Ga2Zn 79 0.8 4.11 2.91", "80 InGa2 80 1.0 1.62 1.62", "81 InGa2Zn 81 1.1 2.06 2.06", "82 InGa2 82 1.1 1.34 1.31", "83 In2Ga 145 1.8 0.58 0.61", "84 GaZn2 84 0.9 1.03 0.72", "85 InGaZn 85 1.1 1.54 1.54", "86 InGa2Zn 86 0.8 0.43 0.00", "87 In2Ga 87 1.0 0.48 0.48", "88 Ga2Zn 88 1.1 1.10 1.10", "89 InGa2Zn 89 1.3 1.91 1.91", "90 In3Ga 90 1.1 2.17 2.02", "91 InZn2 91 1.2 1.78 1.42", "92 Ga2Zn2 158 2.4 0.25 1.90", "93 In2Ga 93 1.5 1.28 1.14", "94 Ga3 86 2.0 1.28 none", "95 InGa2Zn 95 0.8 1.80 1.37", "96 Ga3Zn 96 1.4 1.82 1.82", "97 InGaZn2 97 1.2 1.62 1.23", "99 In3Ga 99 1.1 1.03 0.43", "100 Ga2Zn2 100 0.9 1.75 1.64", "101 InGa2 101 0.8 1.89 1.74", "102 InGa2 102 1.2 0.66 0.66", "103 InGaZn 103 1.1 0.99 0.36", "104 In3 86 2.2 0.43 1.91", "105 In2Ga2 105 0.5 1.32 1.23", "106 Ga3 106 1.1 1.95 1.91", "107 InGaZn2 107 1.7 0.35 0.35", "108 Ga2Zn 108 0.6 2.91 1.37", "109 InGa2 127 1.9 1.96 none", "110 Ga3 110 0.5 2.90 2.84", "111 Ga3 151 2.4 0.14 1.58", "112 In2Ga2 112 0.9 1.25 1.25", "113 Ga2Zn 113 1.1 2.69 2.69", "114 In2GaZn 114 1.0 1.36 1.24", "115 Ga3 165 1.7 0.88 none", "116 Ga2Zn 116 0.8 3.58 2.74", "117 InGa2Zn 117 1.0 0.26 0.20", "118 Ga2Zn 118 1.0 0.85 0.82", "119 In2Ga 119 0.5 1.51 1.48", "120 In2GaZn 120 0.7 2.56 2.36", "121 In2Ga2 121 0.7 2.07 2.02", "122 InGa2 122 1.3 2.07 1.76", "123 In2Zn2 123 1.5 1.13 0.53", "124 Ga2Zn 124 1.2 1.55 0.83", "125 InGa2 125 0.8 2.13 1.90", "126 InGa2 126 0.9 3.49 3.30", "127 Ga2 127 1.0 2.78 1.96", "128 In2Ga2 128 0.7 1.56 1.13", "129 GaZn3 129 1.6 0.91 0.90", "130 In3Zn 130 0.4 1.89 1.76", "131 Ga2Zn 136 1.8 1.33 none", "132 InGaZn 132 1.3 3.34 3.34", "133 In2Ga 133 0.5 1.96 1.88", "134 In2GaZn 134 0.6 1.56 1.56", "135 InGaZn 135 1.1 2.22 2.22", "136 InGa2Zn 136 0.7 1.04 1.04", "137 In3Ga 137 0.7 2.25 1.93", "138 GaZn3 138 0.7 2.99 2.72", "139 Ga3 139 1.2 1.58 1.58", "140 InGa2 140 1.3 1.93 1.93", "141 InGa2Zn 141 1.1 1.64 1.20", "142 InGa2 142 0.9 2.15 1.99", "143 In3Ga 143 0.8 1.39 1.29", "144 InGa2 144 1.6 1.89 1.89", "145 InGaZn2 145 1.5 0.36 0.26", "146 InGa2 86 3.1 0.43 none", "147 In3Ga 147 1.6 1.32 1.32", "148 InGa2 148 1.0 2.78 2.00", "149 InGa3 149 1.1 1.93 1.93", "150 In2Ga 150 0.9 1.51 1.48", "151 InGa2Zn 151 0.8 0.14 0.08", "152 In2GaZn 152 0.9 1.60 1.60", "153 InGa2Zn 153 0.8 3.43 3.43", "154 Ga2Zn 154 0.7 2.06 1.34", "155 InGa2Zn 155 0.4 2.72 1.82", "156 InGaZn 156 1.0 1.57 1.42", "157 InGaZn2 157 1.3 1.54 1.17", "158 Ga2Zn 158 1.1 0.25 0.09", "159 Ga2Zn 159 0.9 2.43 2.35", "160 InGaZn 160 1.8 2.01 1.72", "161 In2Ga2 163 2.2 1.41 2.22", "162 Ga2Zn 162 0.7 1.32 1.08", "163 InGa2 163 0.9 1.41 0.94", "164 Ga2Zn2 165 2.2 0.90 3.97", "165 InGa2Zn 165 1.2 0.86 0.43", "166 Ga3 166 1.0 1.91 1.85", "167 Ga2Zn 167 1.1 1.50 1.50", "168 GaZn2 168 1.0 1.49 1.17", "169 In2Ga 169 0.8 1.64 1.34", "170 Ga2Zn 170 1.1 2.23 1.97"], "after_a_plain_relaxation": {"mean_eV": 1.62, "standard_deviation_eV": 0.82, "mean_by_metals_eV": {"InGaZn2": "0.97 at 4 sites", "In2Ga": "1.28 at 7 sites", "Ga2Zn2": "1.40 at 4 sites", "InGa2Zn": "1.48 at 11 sites", "Ga3": "1.52 at 7 sites", "In2Ga2": "1.52 at 5 sites", "In3Ga": "1.63 at 5 sites", "In2GaZn": "1.74 at 6 sites", "InGaZn": "1.79 at 8 sites", "InGa2": "1.84 at 14 sites", "Ga2Zn": "1.89 at 15 sites"}}}, "O_whose_plain_relaxation_failed_or_spanned_the_cell": {"Ga3Zn": 1}, "cell's_gap_eV": {"r²SCAN": 1.71, "HSE06": 2.87, "DD-PBE0": 3.94, "HISS": 3.82, "HSE06, relaxed": 2.92}, "lowest_at_charge_+2": [{"site": "O 86 (InGa2Zn)", "its_metals_in_the_perfect_film_(and_how_many_O_each_has)": "Zn at 1.92 Å (4 O), Ga at 1.98 Å (5 O), Ga at 2.06 Å (5 O), In at 2.15 Å (6 O)", "film's_change": {"furthest_move": "O by 1.97 Å", "move_over_0.5_Å": "17 O, 6 Zn and 5 Ga", "bonds_broken": "1 In–O, 5 Ga–O and 6 Zn–O", "bonds_made": "2 In–O, 6 Ga–O and 6 Zn–O"}, "atoms_within_3.5_Å_xyz": "Ga 1.16 0.99 1.31; O 1.83 0.80 -0.40; O -0.38 1.86 1.21; Ga 0.84 1.41 -1.79; O -1.79 -1.38 -1.08; O 0.25 -0.14 -2.59; In 0.04 -2.39 -1.14; O 1.74 -0.70 1.98; O -0.92 -0.74 2.78; O -0.12 -2.91 0.91; Zn -2.43 -1.01 1.59; Ga 0.44 -1.94 2.37; Zn 3.09 -0.61 -1.06; O -0.29 2.89 -1.82", "formation_energy_eV": {"r²SCAN": 2.38, "HSE06": 2.66, "DD-PBE0": 3.63, "HISS": 3.78, "HSE06, relaxed": 2.7}, "notes": ["The site and the change that are given are counted from the first film, by which this form spans the cell. It lies nearer to a film that has itself relaxed, in which it's the vacancy of an O on InGa2Zn, 0.8 Å from that site, and moves one atom by over 0.5 Å. It was kept after the search had ended, so no hop from it or neutral form about it was tried, and the barrier and D take the search's way across, which wasn't sought in its own film.", "In r²SCAN at the search's settings it lies 0.07 eV (5% of the long-range barrier) under the lowest site that the search kept. Relaxed again in a cell four times as large, where its form may change, it falls by 0.05 eV (4%) against plain vacancies, which isn't included.", "Its own film has gained 0.98 eV in the search's r²SCAN, and at the higher cutoffs 0.97 eV in r²SCAN, 0.98 eV in HSE06, 0.95 eV in DD-PBE0 and 0.90 eV in HISS. Each method had its own gain added back, with HSE06's for relaxed HSE06. A further 0.04 eV was added in every method, for a lower film that its own or another minimum's test found. For D that gain is a free energy, with both films' vibrations, and is never under zero. The search's own sites lack those corrections, so their shares of the time don't quite compare, and for D at the edge the neutral form has the vibrations of the lowest of them."]}, {"site": "O 151 (InGa2Zn)", "its_metals_in_the_perfect_film_(and_how_many_O_each_has)": "Ga at 1.94 Å (5 O), Ga at 2.01 Å (5 O), Zn at 2.04 Å (5 O), In at 2.10 Å (5 O)", "film's_change": {"furthest_move": "O by 0.96 Å", "move_over_0.5_Å": "5 O, 1 In and 1 Zn", "bonds_broken": "1 In–O, 1 Ga–O and 3 Zn–O", "bonds_made": "2 In–O, 1 Ga–O and 2 Zn–O"}, "atoms_within_3.5_Å_xyz": "Ga 0.00 0.23 -2.05; Ga 2.15 -0.35 0.33; O -1.09 -1.19 -1.51; O 1.59 -0.54 -1.44; O 0.24 1.60 1.66; Zn -1.93 -1.36 0.22; O 1.14 -1.13 1.80; O -0.84 1.77 -1.46; Ga -0.02 0.09 2.65; O -1.69 -0.67 2.10; In -1.04 2.68 0.41; O 2.82 1.31 0.63; O -2.66 1.57 0.91", "formation_energy_eV": {"r²SCAN": 2.47, "HSE06": 2.79, "DD-PBE0": 3.76, "HISS": 3.87, "HSE06, relaxed": 2.84}, "notes": ["Here or in a minimum beside it the film itself has relaxed for good, for which 0.09 eV, from the search, was added to every method's energy."]}, {"site": "O 158 (Ga2Zn)", "its_metals_in_the_perfect_film_(and_how_many_O_each_has)": "Ga at 1.83 Å (4 O), Ga at 1.95 Å (6 O), Zn at 1.98 Å (5 O)", "film's_change": {"furthest_move": "Ga by 1.21 Å", "move_over_0.5_Å": "1 Ga, 8 O, 1 In and 2 Zn", "bonds_broken": "3 In–O and 3 Zn–O", "bonds_made": "2 In–O, 1 Ga–O and 3 Zn–O"}, "atoms_within_3.5_Å_xyz": "Zn -0.51 2.08 0.20; O -2.02 0.83 -0.08; Ga -1.95 -1.17 0.23; O 1.42 1.87 0.71; O 1.03 -0.52 -2.42; O -0.80 -2.63 0.47; O -1.89 -1.31 -1.68; O -1.84 -0.64 2.26; Ga 2.88 0.75 0.55; O 2.86 -0.79 1.44; Zn -0.20 -1.94 -2.66; O -0.83 2.42 2.15; In -2.47 0.63 -2.32", "formation_energy_eV": {"r²SCAN": 2.48, "HSE06": 2.68, "DD-PBE0": 3.62, "HISS": 3.72, "HSE06, relaxed": 2.72}, "notes": ["Here or in a minimum beside it the film itself has relaxed for good, for which 0.09 eV, from the search, was added to every method's energy."]}, {"site": "O 117 (InGa2Zn)", "its_metals_in_the_perfect_film_(and_how_many_O_each_has)": "Ga at 1.88 Å (4 O), Ga at 1.97 Å (5 O), Zn at 2.03 Å (5 O), In at 2.34 Å (6 O)", "film's_change": {"furthest_move": "Ga by 0.90 Å", "move_over_0.5_Å": "1 Ga, 1 In and 4 O", "bonds_broken": "2 In–O and 1 Ga–O", "bonds_made": "1 In–O and 1 Ga–O"}, "atoms_within_3.5_Å_xyz": "O -0.56 -1.71 1.01; O 0.20 -0.46 -2.04; Ga -0.54 1.26 -1.67; O 0.24 2.27 -0.36; Zn 2.18 -0.78 -0.38; In -0.54 -2.17 -1.04; Ga -1.43 -0.66 2.25; O -2.32 1.03 -1.41; O 2.25 -0.73 1.74; O 1.56 -2.57 -0.34; Ga 1.86 2.34 0.50; O -2.42 0.85 1.88; O 3.10 0.99 -0.11; O -2.64 -1.97 -0.73; O -0.04 -0.43 3.39; O 1.57 2.07 2.29", "formation_energy_eV": {"r²SCAN": 2.66, "HSE06": 2.77, "DD-PBE0": 3.66, "HISS": 3.54, "HSE06, relaxed": 2.82}, "notes": ["The fit picked this site."]}], "lowest_at_charge_0,_from_217_starts": [{"site": "O 163 (InGa2)", "trapped_electrons": {"of_the_highest_filled_level": "Ga with 3 O has 20% (and gains 0.66 e), In with 4 O has 15% (and gains 0.50 e)", "closest_of_those_metals": "Ga–In at 2.62 Å, against 3.16 in the perfect film"}, "film's_change": {"furthest_move": "O by 0.66 Å", "move_over_0.5_Å": "1 O", "bonds_made": "1 Zn–O"}, "atoms_within_3.5_Å_xyz": "In 0.40 0.43 1.59; Ga -0.37 1.58 -0.64; O 0.99 -0.87 -1.84; Ga 1.28 -1.90 -0.41; O 1.16 -1.51 1.43; O -1.44 0.92 -2.08; O -1.42 -0.04 2.60; O -0.11 -3.07 -0.20; O 0.95 2.26 -1.90; O 2.10 1.92 1.35; Zn -2.87 -0.76 1.56; O -1.66 2.93 -0.18; O -3.37 0.52 0.19; Zn -0.48 -2.88 1.79; In -0.64 -1.02 -3.22; Ga -3.04 -0.04 -1.64", "formation_energy_eV": {"r²SCAN": 2.69, "HSE06": 2.51, "DD-PBE0": 2.58, "HISS": 2.91, "HSE06, relaxed": 2.5}}, {"site": "O 102 (InGa2)", "trapped_electrons": {"of_the_highest_filled_level": "In with 4 O has 21% (and gains 0.66 e), Ga with 3 O has 17% (and gains 0.52 e)", "closest_of_those_metals": "In–Ga at 2.58 Å, against 3.40 in the perfect film"}, "film's_change": {"furthest_move": "O by 1.06 Å", "move_over_0.5_Å": "4 O, 2 Ga and 1 Zn", "bonds_broken": "1 Ga–O and 3 Zn–O", "bonds_made": "1 Zn–O"}, "atoms_within_3.5_Å_xyz": "Ga -1.21 0.21 -0.54; O -0.82 0.94 1.14; In 0.65 -1.38 -1.35; Ga 0.45 0.49 2.38; O 2.07 0.20 -1.87; O -2.73 -0.72 0.04; O 1.46 -1.04 2.23; O -1.79 1.36 -1.86; Ga 2.12 2.03 -1.42; O 2.66 -1.92 -0.33; O 0.60 3.05 -1.29; O -1.46 -2.26 -2.19", "formation_energy_eV": {"r²SCAN": 2.88, "HSE06": 2.58, "DD-PBE0": 2.6, "HISS": 2.75, "HSE06, relaxed": 2.58}}], "level_(+2/0)_from_the_conduction_edge_eV": {"r²SCAN": 0.15, "HSE06": -0.08, "DD-PBE0": -0.52, "HISS": -0.39, "HSE06, relaxed": -0.1}, "methods_agree_on_its_sign": false, "notes": ["In the search, the defect was undone at 79 minima of charge +2, and gains of up to 1.02 eV were added back at 167 of all 648.", "Of the minima that the fit picked, 3 were converged and kept; 2 were passed over for a likely gain of the film's, which wasn't added back."], "run_times": ["rough r²SCAN relaxations of a search, in our DFT code, 122 runs (170 atoms): 93 to 2,700 s each on 4 vCPUs (AMD EPYC, Intel Xeon).", "relaxations with a learned potential, and not DFT, 2 runs (170 atoms): 93 to 95 s each on one shared H100.", "anneals by molecular dynamics, and relaxations with a learned potential, and not DFT, 2 runs (170 atoms): 214 to 320 s each on one shared H100.", "r²SCAN single points at the search's sites, with the search for lower states, in our DFT code, 7 runs (170 atoms): 2,472 to 10,349 s each on 8 vCPUs (AMD EPYC, Intel Xeon).", "r²SCAN single points at the search's sites, with the search for lower states, in our DFT code (170 atoms): 14 s on one H100.", "r²SCAN relaxation and single point, in our DFT code, 16 runs (170 to 171 atoms): 165 to 952 s each on 8 vCPUs (AMD EPYC, Intel Xeon).", "single points in HSE06, DD-PBE0, HISS, with the search for lower states, in our DFT code, 26 runs (170 to 171 atoms): 38 to 79 s each on one H100.", "HSE06 relaxation and single point, in our DFT code, 14 runs (170 atoms): 23 to 37 s each on one H100.", "single points in HSE06, DD-PBE0, HISS, with the search for lower states, in our DFT code (171 atoms): 49 s on one H200.", "HSE06 relaxation and single point, in our DFT code (171 atoms): 24 s on one H200.", "rough r²SCAN relaxations of a search, in our DFT code (171 atoms): 32 s on 8 vCPUs (AMD EPYC).", "single points in r²SCAN, HSE06, DD-PBE0, HISS, with the search for lower states, in our DFT code (171 atoms): 123 s on one H200.", "single points in HSE06, with the search for lower states, in our DFT code (171 atoms): 39 s on one H200.", "the whole cell's rough r²SCAN force constants, by finite differences, in our DFT code, 24 runs (170 to 171 atoms): 127 to 170 s each on one H100.", "r²SCAN saddle search and single point, in our DFT code, 11 runs (170 atoms): 194 to 766 s each on 8 vCPUs (AMD EPYC, Intel Xeon).", "HSE06 saddle search and single point, in our DFT code, 11 runs (170 atoms): 27 to 72 s each on one H100.", "the molecule O₂ in each method, in our DFT code (2 atoms): 88 s on one H200."]}